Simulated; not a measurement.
{"formula": "C13H23BN2", "space_group": "P2_1", "property": "spin–orbit splittings at the band edges", "method": {"name": "r²SCAN with spin–orbit coupling", "program": "dft", "known_error": "In our tests on 11 semiconductors with no atom heavier than tellurium, r²SCAN's split-off energies were typically 5% under the measured ones (in Carrier and Wei, arXiv:cond-mat/0403409), while its gaps are usually too narrow, and its spin splittings have had only one test against measurement (Sakano et al., arXiv:1205.3005)."}, "notes": ["The bands, and so the gap, were made self-consistent with spin–orbit coupling, with no atom moved.", "Coordinates of k are in the reciprocal axes of the conventional cell.", "The remaining notes are on the crystal's structure and ground state.", "In a crystal of molecules, the gap in r²SCAN+rVV10 was typically 35 to 45% narrower than by G₀W₀ in our tests."], "values": {"r²SCAN_gap_without_the_coupling_eV": 4.27, "r²SCAN_gap_with_the_coupling_eV": 4.27, "valence_top_at": "near k = (0.5, 0, −0.04)", "conduction_bottom_at": "zone-boundary point k = (0.5, 0, −0.5)", "valence_spin_splitting_meV": 0, "valence_spin_splitting_coefficient_α_eV_Å": "under 0.05", "conduction_spin_splitting_meV": 0, "conduction_spin_splitting_coefficient_α_eV_Å": "under 0.05"}, "structure": {"cell": {"a": 9.077, "b": 6.896, "c": 9.414, "beta": 101.15}, "sites": [["C", "2a", 0.0039, 0, 0.4308], ["C", "2a", 0.0826, 0.4557, 0.3619], ["C", "2a", 0.1242, 0.9985, 0.5409], ["C", "2a", 0.165, 0.951, 0.808], ["C", "2a", 0.1591, 0.5649, 0.1072], ["C", "2a", 0.2118, 0.468, 0.9788], ["C", "2a", 0.2509, 0.7516, 0.1551], ["C", "2a", 0.2716, 0.4672, 0.5944], ["C", "2a", 0.3513, 0.7374, 0.3051], ["C", "2a", 0.3576, 0.3637, 0.2831], ["C", "2a", 0.374, 0.3961, 0.016], ["C", "2a", 0.4045, 0.2681, 0.1507], ["C", "2a", 0.4481, 0.5539, 0.326], ["H", "2a", -0.0035, 0.0189, 0.316], ["H", "2a", 0.0422, 0.6081, 0.0674], ["H", "2a", 0.1056, 0.8665, 0.8764], ["H", "2a", 0.1146, 0.2515, 0.1871], ["H", "2a", 0.136, 0.3461, 0.9425], ["H", "2a", 0.1757, 0.8761, 0.1546], ["H", "2a", 0.2013, 0.5691, 0.8873], ["H", "2a", 0.2423, 0.0143, 0.5416], ["H", "2a", 0.1941, 0.0919, 0.8582], ["H", "2a", 0.2677, 0.8763, 0.7961], ["H", "2a", 0.2659, 0.4083, 0.7005], ["H", "2a", 0.2792, 0.7391, 0.3859], ["H", "2a", 0.321, 0.6122, 0.608], ["H", "2a", 0.3219, 0.7877, 0.0765], ["H", "2a", 0.3415, 0.3748, 0.5421], ["H", "2a", 0.3432, 0.1313, 0.1278], ["H", "2a", 0.3872, 0.258, 0.3715], ["H", "2a", 0.4037, 0.3177, 0.924], ["H", "2a", 0.4217, 0.8675, 0.3256], ["H", "2a", 0.4495, 0.5217, 0.0322], ["H", "2a", 0.4634, 0.0688, 0.7382], ["H", "2a", 0.4756, 0.7295, 0.8256], ["H", "2a", 0.5068, 0.5473, 0.4393], ["B", "2a", 0.1768, 0.4029, 0.2381], ["N", "2a", 0.0695, 0.9719, 0.6663], ["N", "2a", 0.121, 0.4742, 0.508]], "relaxed_in": "r²SCAN+rVV10", "starting_structure": "a measured one from the Crystallography Open Database"}, "ground_state": {"method": "r²SCAN+rVV10", "program": "dft", "energy_above_hull_meV_per_atom": 170, "magnetic_order": "none"}, "notes_on_the_results": {"notes": ["Without the coupling, neither edge is a threefold level that lies clear of the other bands, so no split-off energy is given.", "Spins at the valence edge: the band's two branches lie within 1 meV of each other. Near the zone-boundary point k = (0.5, 0, 0) they have no splitting that is linear in k, or one with a coefficient under 0.05 eV Å.", "Spins at the conduction edge: the band's two branches lie within 1 meV of each other. Near the zone-boundary point k = (0.5, 0, −0.5) they have no splitting that is linear in k, or one with a coefficient under 0.05 eV Å.", "The remaining notes are on the crystal's structure and ground state.", "Its volume ends 6% smaller than in the measured structure from which it began. The calculation leaves out thermal and zero-point expansion."]}, "run_times": {"this_property": ["r²SCAN single point, 2 runs (78 atoms): 7 s (18 k-points) and 18 s (64 k-points) on 16 vCPUs (AMD EPYC).", "r²SCAN single point with band energies, 2 runs (78 atoms, 18 k-points): 18 s (bands at 33 k-points) and 28 s (bands at 68 k-points) on 16 vCPUs (AMD EPYC).", "r²SCAN+SOC single point with band energies (78 atoms, 18 k-points, with a search for the band edges over many further k-points): 6.6 min on 16 vCPUs (Intel Xeon).", "Together these used 2.1 vCPU-hours."]}}